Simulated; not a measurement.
{"material": "Cu(111) on Si-ended RuSi(111) (caesium chloride structure)", "family": "metal films on silicides and a germanide", "design": {"metal": "Cu(111)", "substrate": "RuSi(111):Si"}, "interface": "Cu(111) on Si-ended RuSi(111) (caesium chloride structure)", "metal_structure": "fcc", "model": "A clean film on a clean face, at 0 K. It is strained to a common cell with at least six of its atoms to a layer, and never to a smaller one or a multiple of that, even where the two lattices match, so it usually meets the face at many different sites. The work of adhesion is the work to part them, or twice the metal's surface energy if that is less. The contact angle follows from it by the Young–Dupré equation.", "method": "r²SCAN+rVV10 with PAW at 450 eV, in the DFT code. The learned potential PET-MAD searched for the face's reconstruction and the film's placing, and DFT relaxed the lowest that it found, with the ceramic's lower half held and the film's outer layers rigid. There is no dipole correction. Each material's crystal and surface energy, and an insulator's band edges, were calculated once beforehand, and aren't among this design's timed runs.", "check_against_measurements": {"summary": "No measurement of wetting was found for these crystals, so the values are unchecked. On insulating oxides and halides, the same method's changes were 0.73 J/m² off, against 0.84 for predicting none.", "properties": {}}, "warnings": ["This face's ending names its highest atoms, or an ionic crystal's highest cation, which needn't make up its whole outer plane."], "caution": "Some of these results are doubtful; see the notes after them.", "work_of_adhesion_J_per_m2": 2.94, "work_to_part_J_per_m2": 2.94, "work_to_part_before_sides_relax_J_per_m2": 3.33, "work_to_part_by_PET_MAD_J_per_m2": 2.59, "given_back_as_sides_relax_J_per_m2": {"film": 0.23, "ceramic": 0.16}, "contact_angle_degrees": 54, "metal_surface_energy_J_per_m2": 1.85, "ceramic_surface_energy_mean_of_both_faces_J_per_m2": 2.55, "first_layer_above_highest_ceramic_atom_angstrom": 1.8, "first_layer_to_nearest_ceramic_atom": {"Cu–Ru": {"least_angstrom": 2.68, "mean_angstrom": 2.97, "film_atoms": 19, "film_atoms_near_the_least": 13, "near_means_within_angstrom": 0.35}, "Cu–Si": {"least_angstrom": 2.2, "mean_angstrom": 2.38, "film_atoms": 19, "film_atoms_near_the_least": 16, "near_means_within_angstrom": 0.35}}, "in_the_top_angstrom_of_a_cell_of_the_bare_face": "1 Si and 1 Ru", "area_angstrom2": 102.5, "film_principal_strains": [-0.0086, -0.0086], "angle_as_laid_between_film_shortest_in_plane_bond_and_face_shortest_repeat_degrees": 17.5, "k_mesh": [3, 3, 1], "crystals": ["RuSi is indexed in Pm-3m, with a = 2.908 Å, as DFT relaxed it. It started from the Materials Project's entry mp-381, which PET-MAD relaxed first."], "structure_relaxed_by_PET_MAD": {"cell_angstrom": [[-10.282, 3.562, 0.0], [-8.225, -7.123, 0.0], [0.0, 0.0, 26.335]], "elements": ["Ru", "Ru", "Ru", "Ru", "Ru", "Ru", "Ru", "Si", "Si", "Si", "Si", "Si", "Si", "Si", "Ru", "Ru", "Ru", "Ru", "Ru", "Ru", "Ru", "Si", "Si", "Si", "Si", "Si", "Si", "Si", "Ru", "Ru", "Ru", "Ru", "Ru", "Ru", "Ru", "Si", "Si", "Si", "Si", "Si", "Si", "Si", "Ru", "Ru", "Ru", "Ru", "Ru", "Ru", "Ru", "Si", "Si", "Si", "Si", "Si", "Si", "Si", "Ru", "Ru", "Ru", "Ru", "Ru", "Ru", "Ru", "Si", "Si", "Si", "Si", "Si", "Si", "Si", "Cu", "Cu", "Cu", "Cu", "Cu", "Cu", "Cu", "Cu", "Cu", "Cu", "Cu", "Cu", "Cu", "Cu", "Cu", "Cu", "Cu", "Cu", "Cu", "Cu", "Cu", "Cu", "Cu", "Cu", "Cu", "Cu", "Cu", "Cu", "Cu", "Cu", "Cu", "Cu", "Cu", "Cu", "Cu", "Cu", "Cu", "Cu", "Cu", "Cu", "Cu", "Cu", "Cu", "Cu", "Cu", "Cu", "Cu", "Cu", "Cu", "Cu", "Cu", "Cu", "Cu", "Cu", "Cu", "Cu", "Cu", "Cu", "Cu", "Cu", "Cu", "Cu", "Cu", "Cu", "Cu", "Cu", "Cu", "Cu", "Cu", "Cu", "Cu", "Cu", "Cu", "Cu", "Cu", "Cu"], "positions_angstrom": [[-10.282, -1.187, 5.5], [-8.226, 2.374, 5.5], [-6.169, -1.187, 5.5], [-12.338, -4.749, 5.5], [-2.056, -1.187, 5.5], [-8.226, -4.749, 5.5], [-14.395, -1.187, 5.5], [-14.395, -3.562, 6.13], [-12.338, -0.0, 6.13], [-10.282, -3.562, 6.13], [-8.226, -0.0, 6.13], [-6.169, -3.562, 6.13], [-4.113, -0.0, 6.13], [-0.0, -0.0, 6.13], [-12.338, -2.374, 7.111], [-10.282, 1.187, 7.111], [-8.225, -2.374, 7.111], [-6.169, 1.187, 7.111], [-4.113, -2.374, 7.111], [-10.282, -5.936, 7.111], [-16.451, -2.374, 7.111], [-10.282, -1.187, 7.823], [-8.225, 2.374, 7.823], [-6.169, -1.187, 7.823], [-12.338, -4.749, 7.823], [-2.056, -1.187, 7.823], [-8.225, -4.749, 7.823], [-14.394, -1.187, 7.823], [-14.394, -3.562, 8.686], [-12.338, 0.0, 8.686], [-10.282, -3.562, 8.686], [-8.225, -0.0, 8.686], [-6.169, -3.562, 8.686], [-4.113, -0.0, 8.686], [0.0, 0.0, 8.686], [-12.347, -2.381, 9.506], [-10.289, 1.187, 9.497], [-8.23, -2.364, 9.504], [-6.167, 1.183, 9.498], [-4.114, -2.374, 9.511], [-10.274, -5.94, 9.506], [-16.45, -2.37, 9.498], [-10.32, -1.19, 10.336], [-8.227, 2.375, 10.349], [-6.159, -1.202, 10.35], [-12.319, -4.78, 10.341], [-2.076, -1.188, 10.35], [-8.212, -4.72, 10.339], [-14.388, -1.169, 10.35], [-14.413, -3.593, 11.265], [-12.367, -0.021, 11.254], [-10.285, -3.564, 11.177], [-8.246, 0.029, 11.263], [-6.176, -3.528, 11.252], [-4.084, -0.011, 11.257], [-8.192, -7.12, 11.263], [-12.379, -2.475, 12.006], [-10.307, 1.196, 11.987], [-8.298, -2.291, 11.999], [-6.171, 1.162, 11.992], [-4.117, -2.372, 12.09], [-10.177, -5.92, 12.011], [-16.432, -2.357, 11.989], [-10.489, -1.125, 12.748], [-8.231, 2.379, 12.758], [-6.212, -1.184, 12.745], [-12.293, -4.961, 12.752], [-2.036, -1.169, 12.743], [-8.068, -4.595, 12.748], [-14.378, -1.216, 12.746], [-18.173, 0.704, 14.576], [-12.078, -1.807, 14.578], [-20.567, 0.015, 13.691], [-16.356, -0.974, 14.43], [-14.488, -2.593, 14.614], [-22.909, -0.606, 14.793], [-18.846, -1.69, 14.802], [-16.899, -3.336, 14.589], [-15.026, -5.041, 14.592], [-23.537, -3.126, 14.443], [-21.173, -2.385, 14.59], [-19.298, -4.084, 14.604], [-17.445, -5.812, 14.593], [-25.873, -3.941, 14.604], [-21.71, -4.856, 14.683], [-11.531, 0.605, 14.44], [-19.948, 2.361, 14.802], [-15.769, 1.477, 14.69], [-13.948, -0.11, 14.683], [-18.576, 2.145, 16.749], [-12.536, -0.458, 16.669], [-21.027, 1.375, 16.724], [-16.784, 0.433, 16.669], [-14.961, -1.213, 16.687], [-13.118, -2.868, 16.748], [-19.179, -0.251, 16.717], [-17.325, -1.977, 16.707], [-15.479, -3.662, 16.682], [-23.926, -1.778, 16.706], [-21.512, -1.037, 16.723], [-19.734, -2.754, 16.751], [-17.868, -4.403, 16.677], [-16.029, -6.1, 16.679], [-22.11, -3.457, 16.672], [-20.243, -5.18, 16.686], [-10.175, 0.276, 16.707], [-24.449, -4.208, 16.688], [-14.401, 1.215, 16.768], [-8.772, -0.032, 18.779], [-12.993, 0.906, 18.779], [-11.153, -0.781, 18.779], [-17.214, 1.843, 18.779], [-15.374, 0.156, 18.779], [-13.534, -1.531, 18.779], [-19.595, 1.093, 18.779], [-17.755, -0.594, 18.779], [-15.915, -2.281, 18.779], [-14.075, -3.968, 18.779], [-21.976, 0.344, 18.779], [-20.136, -1.344, 18.779], [-18.296, -3.031, 18.779], [-16.456, -4.718, 18.779], [-22.517, -2.094, 18.779], [-20.677, -3.781, 18.779], [-18.837, -5.468, 18.779], [-24.898, -2.843, 18.779], [-23.058, -4.53, 18.779], [-18.188, 0.781, 20.835], [-12.127, -1.844, 20.835], [-20.569, 0.031, 20.835], [-16.348, -0.906, 20.835], [-14.508, -2.593, 20.835], [-22.95, -0.719, 20.835], [-18.729, -1.656, 20.835], [-16.889, -3.343, 20.835], [-15.049, -5.03, 20.835], [-23.491, -3.156, 20.835], [-21.11, -2.406, 20.835], [-19.27, -4.093, 20.835], [-17.43, -5.78, 20.835], [-25.872, -3.906, 20.835], [-21.651, -4.843, 20.835], [-11.586, 0.593, 20.835], [-20.028, 2.468, 20.835], [-15.807, 1.531, 20.835], [-13.967, -0.156, 20.835]]}, "structure_relaxed_by_DFT": {"cell_angstrom": [[-10.282, 3.562, 0.0], [-8.225, -7.123, 0.0], [0.0, 0.0, 26.335]], "elements": ["Ru", "Ru", "Ru", "Ru", "Ru", "Ru", "Ru", "Si", "Si", "Si", "Si", "Si", "Si", "Si", "Ru", "Ru", "Ru", "Ru", "Ru", "Ru", "Ru", "Si", "Si", "Si", "Si", "Si", "Si", "Si", "Ru", "Ru", "Ru", "Ru", "Ru", "Ru", "Ru", "Si", "Si", "Si", "Si", "Si", "Si", "Si", "Ru", "Ru", "Ru", "Ru", "Ru", "Ru", "Ru", "Si", "Si", "Si", "Si", "Si", "Si", "Si", "Ru", "Ru", "Ru", "Ru", "Ru", "Ru", "Ru", "Si", "Si", "Si", "Si", "Si", "Si", "Si", "Cu", "Cu", "Cu", "Cu", "Cu", "Cu", "Cu", "Cu", "Cu", "Cu", "Cu", "Cu", "Cu", "Cu", "Cu", "Cu", "Cu", "Cu", "Cu", "Cu", "Cu", "Cu", "Cu", "Cu", "Cu", "Cu", "Cu", "Cu", "Cu", "Cu", "Cu", "Cu", "Cu", "Cu", "Cu", "Cu", "Cu", "Cu", "Cu", "Cu", "Cu", "Cu", "Cu", "Cu", "Cu", "Cu", "Cu", "Cu", "Cu", "Cu", "Cu", "Cu", "Cu", "Cu", "Cu", "Cu", "Cu", "Cu", "Cu", "Cu", "Cu", "Cu", "Cu", "Cu", "Cu", "Cu", "Cu", "Cu", "Cu", "Cu", "Cu", "Cu", "Cu", "Cu", "Cu", "Cu"], "positions_angstrom": [[-10.282, -1.187, 5.5], [-8.226, 2.374, 5.5], [-6.169, -1.187, 5.5], [-12.338, -4.749, 5.5], [-2.056, -1.187, 5.5], [-8.226, -4.749, 5.5], [-14.395, -1.187, 5.5], [-14.395, -3.562, 6.13], [-12.338, -0.0, 6.13], [-10.282, -3.562, 6.13], [-8.226, -0.0, 6.13], [-6.169, -3.562, 6.13], [-4.113, -0.0, 6.13], [-0.0, -0.0, 6.13], [-12.338, -2.374, 7.111], [-10.282, 1.187, 7.111], [-8.225, -2.374, 7.111], [-6.169, 1.187, 7.111], [-4.113, -2.374, 7.111], [-10.282, -5.936, 7.111], [-16.451, -2.374, 7.111], [-10.282, -1.187, 7.823], [-8.225, 2.374, 7.823], [-6.169, -1.187, 7.823], [-12.338, -4.749, 7.823], [-2.056, -1.187, 7.823], [-8.225, -4.749, 7.823], [-14.394, -1.187, 7.823], [-14.394, -3.562, 8.686], [-12.338, 0.0, 8.686], [-10.282, -3.562, 8.686], [-8.225, 0.0, 8.686], [-6.169, -3.562, 8.686], [-4.113, 0.0, 8.686], [0.0, 0.0, 8.686], [-12.344, -2.386, 9.491], [-10.29, 1.188, 9.482], [-8.233, -2.362, 9.491], [-6.165, 1.18, 9.483], [-4.112, -2.373, 9.496], [-10.267, -5.935, 9.492], [-16.446, -2.366, 9.482], [-10.324, -1.193, 10.342], [-8.225, 2.377, 10.352], [-6.172, -1.206, 10.348], [-12.311, -4.782, 10.345], [-2.072, -1.172, 10.349], [-8.211, -4.71, 10.344], [-14.375, -1.178, 10.348], [-14.406, -3.584, 11.174], [-12.363, -0.009, 11.202], [-10.281, -3.561, 11.15], [-8.24, 0.025, 11.174], [-6.165, -3.532, 11.202], [-4.09, -0.014, 11.203], [-8.196, -7.119, 11.176], [-12.376, -2.491, 12.005], [-10.3, 1.197, 11.965], [-8.309, -2.28, 12.002], [-6.168, 1.169, 11.968], [-4.113, -2.37, 12.054], [-10.158, -5.909, 12.011], [-16.43, -2.356, 11.967], [-10.516, -1.103, 12.748], [-8.227, 2.382, 12.76], [-6.19, -1.171, 12.737], [-12.293, -4.989, 12.752], [-2.034, -1.181, 12.737], [-8.034, -4.582, 12.75], [-14.39, -1.204, 12.738], [-18.177, 0.705, 14.586], [-12.074, -1.814, 14.585], [-20.564, 0.016, 13.681], [-16.359, -0.978, 14.444], [-14.478, -2.599, 14.581], [-22.901, -0.605, 14.774], [-18.861, -1.684, 14.781], [-16.894, -3.332, 14.592], [-15.026, -5.048, 14.596], [-23.536, -3.126, 14.447], [-21.172, -2.389, 14.591], [-19.293, -4.075, 14.574], [-17.448, -5.804, 14.598], [-25.881, -3.943, 14.571], [-21.701, -4.871, 14.676], [-11.526, 0.602, 14.446], [-19.946, 2.357, 14.78], [-15.764, 1.484, 14.682], [-13.957, -0.113, 14.674], [-18.576, 2.149, 16.722], [-12.534, -0.461, 16.646], [-21.019, 1.368, 16.697], [-16.781, 0.431, 16.65], [-14.959, -1.218, 16.663], [-13.122, -2.876, 16.722], [-19.181, -0.256, 16.697], [-17.329, -1.975, 16.68], [-15.474, -3.667, 16.659], [-23.919, -1.78, 16.68], [-21.507, -1.036, 16.696], [-19.725, -2.762, 16.725], [-17.865, -4.402, 16.658], [-16.031, -6.106, 16.659], [-22.111, -3.461, 16.648], [-20.24, -5.181, 16.663], [-10.175, 0.268, 16.683], [-24.45, -4.212, 16.663], [-14.399, 1.211, 16.745], [-8.772, -0.036, 18.745], [-12.993, 0.901, 18.745], [-11.153, -0.786, 18.745], [-17.214, 1.838, 18.745], [-15.374, 0.151, 18.745], [-13.534, -1.536, 18.745], [-19.595, 1.088, 18.745], [-17.755, -0.599, 18.745], [-15.916, -2.286, 18.745], [-14.076, -3.973, 18.745], [-21.976, 0.339, 18.745], [-20.136, -1.348, 18.745], [-18.296, -3.036, 18.745], [-16.457, -4.723, 18.745], [-22.517, -2.098, 18.745], [-20.678, -3.785, 18.745], [-18.838, -5.473, 18.745], [-24.898, -2.848, 18.745], [-23.059, -4.535, 18.745], [-18.188, 0.776, 20.801], [-12.128, -1.848, 20.801], [-20.569, 0.026, 20.801], [-16.348, -0.911, 20.801], [-14.508, -2.598, 20.801], [-22.95, -0.724, 20.801], [-18.729, -1.661, 20.801], [-16.89, -3.348, 20.801], [-15.05, -5.035, 20.801], [-23.492, -3.161, 20.801], [-21.11, -2.411, 20.801], [-19.271, -4.098, 20.801], [-17.431, -5.785, 20.801], [-25.872, -3.91, 20.801], [-21.652, -4.848, 20.801], [-11.586, 0.589, 20.801], [-20.028, 2.463, 20.801], [-15.807, 1.526, 20.801], [-13.967, -0.161, 20.801]]}, "notes_on_the_results": {"warnings": ["The first layer has been pulled out of shape. For 1 of its 19 Cu, the nearest atom of the film's other layers is 3.33 Å away, against 2.51 Å as it was laid. Parting the film just behind that layer wasn't calculated."]}, "run_times": ["search of a film's placings with PET-MAD (146 atoms): 102 s on 16 vCPUs (AMD EPYC).", "r²SCAN+rVV10 relaxation of a slab, 5 runs (70 to 146 atoms): 51 to 1,087 s each on 16 vCPUs (AMD EPYC, Intel Xeon)."]}